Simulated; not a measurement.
{"formula": "Li2ZrSe3", "space_group": "C2/m", "property": "elastic stiffness", "method": {"name": "r²SCAN, from the stresses under strains of about 1% with the atoms relaxed, at 0 K", "program": "dft", "known_error": "In our tests of r²SCAN on semiconductors and insulators without moments, the bulk modulus was typically 6% from the measured one (167 crystals), and the shear modulus 4%, mostly too high (57)."}, "notes": ["The constants are the independent ones, in Voigt's notation, with x along a and y in the plane of a and b.", "The first three moduli are a polycrystal's, as Hill's means of Reuss's and Voigt's bounds, and they give the sound speeds and the Debye temperature. The hydrostatic bulk modulus is a single crystal's, in the limit of zero pressure. The minimum conductivity is Cahill's estimate of what vibrations alone would carry in the same solid fully disordered, at high temperature, and isn't the crystal's.", "An elastically stable crystal can still have unstable vibrations.", "The remaining notes are on the crystal's structure and ground state.", "The gap in r²SCAN is typically 20 to 30% too narrow, by our tests."], "values": {"bulk_modulus_GPa": 42.5, "shear_modulus_GPa": 27.7, "young_modulus_GPa": 68.2, "poisson_ratio": 0.23, "elastically_stable": true, "elastic_constants_GPa": {"C11": 91.4, "C12": 25.0, "C13": 18.8, "C22": 92.7, "C23": 18.7, "C33": 75.7, "C44": 21.3, "C55": 22.0, "C66": 32.5, "C15": 1.4, "C25": -0.7, "C35": -0.4, "C46": -1.1}, "density_g_per_cm3": 4.56, "hydrostatic_bulk_modulus_GPa": 42.1, "bulk_modulus_bounds_GPa": [42.1, 42.8], "shear_modulus_bounds_GPa": [27.1, 28.3], "universal_anisotropy_index": 0.25, "bulk_over_shear_modulus": 1.53, "young_moduli_along_x_y_z_GPa": [81.9, 83.3, 69.7], "linear_compressibilities_along_x_y_z_per_TPa": [7.04, 6.92, 9.75], "longitudinal_sound_speed_km_per_s": 4.17, "transverse_sound_speed_km_per_s": 2.46, "mean_sound_speed_km_per_s": 2.73, "debye_temperature_K": 296, "minimum_lattice_thermal_conductivity_W_per_m_K": 0.67}, "structure": {"cell": {"a": 6.715, "b": 11.627, "c": 6.762, "beta": 109.43}, "sites": [["Li", "2a", 0, 0, 0], ["Li", "2d", 0, 0.5, 0.5], ["Li", "4g", 0, 0.3318, 0], ["Zr", "4h", 0, 0.1668, 0.5], ["Se", "4i", 0.2365, 0, 0.7455], ["Se", "8j", 0.247, 0.1721, 0.2578]], "relaxed_in": "r²SCAN", "starting_structure": "a calculated one from the Alexandria database"}, "ground_state": {"method": "r²SCAN", "program": "dft", "energy_above_hull_meV_per_atom": 0, "magnetic_order": "none"}, "run_times": {"this_property": ["r²SCAN relaxation in a fixed cell for the elastic constants, 9 runs (12 atoms, 84 k-points): from 6 s (3 steps) to 52 s (5 steps) on 16 vCPUs, summing to 2.2 min."]}}